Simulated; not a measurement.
{"material": "Zn(0001) on Nb₂O₅(100) (B-type pentoxide structure)", "family": "metal films on oxides and halides", "design": {"metal": "Zn(0001)", "substrate": "Nb2O5(100)"}, "interface": "Zn(0001) on Nb₂O₅(100) (B-type pentoxide structure)", "metal_structure": "hcp", "model": "A clean film on a clean face, at 0 K. It is strained to a common cell with at least six of its atoms to a layer, and never to a smaller one or a multiple of that, even where the two lattices match, so it usually meets the face at many different sites. The work of adhesion is the work to part them, or twice the metal's surface energy if that is less. The contact angle follows from it by the Young–Dupré equation.", "method": "r²SCAN+rVV10 with PAW at 450 eV, in the DFT code. The learned potential PET-MAD searched for the face's reconstruction and the film's placing, and DFT relaxed the lowest that it found, with the ceramic's lower half held and the film's outer layers rigid. There is no dipole correction. Each material's crystal and surface energy, and an insulator's band edges, were calculated once beforehand, and aren't among this design's timed runs.", "check_against_measurements": {"summary": "The work of adhesion was compared with published wetting, mostly read at second hand (Harding 1970, Ogino 1973, Li 1992, Gladkikh 2015, and others). Nearly all is of liquid drops, whose works were divided by 0.78, the median ratio of the liquids' measured tensions to the calculated surface energies. On 46 pairs, changes were 0.73 J/m² off, against 0.84 for predicting none, but changes of substrate alone were no better than predicting none, and Fe, Co and Ni on silica came out about 1 J/m² too low. So the least change is supported only for a change of metal. A single contact angle, fitted to all pairs, does better, at 0.60. Pairs that reacted in the laboratory were left out, though some are allowed here, such as Ti on MgO. The angle was not scored, and the height and the barrier are unchecked. Three pairs that were found later, on Y₂O₃ and BaTiO₃, were missed by 0.4 to 0.6 J/m², and leave those figures nearly as they are. Only 16 of the listed crystals were compared, so the rest are unchecked, as are films of Sb, Bi and compounds.", "properties": {"work of adhesion": {"bar": "missed, with an error in a change of 0.73 J/m² where at most 0.45 was allowed, and 73% of signs right where 80% were needed", "least_change_taken_as_resolved": "0.8 J/m²"}}, "failed": {"a work of adhesion's change between two substrates": "an error in a change of 0.68 J/m², against a bar of 0.45 and 0.60 for predicting no change"}}, "known_limit": "The work to part is the strained film's, while the metal's surface energy is the unstrained one. The contact angle, the cap on the work of adhesion and any interface energy therefore mix the two, and may be biased where the strain changes the film's area by over 5%, as it does in this cell. The size of that bias wasn't calculated.", "warnings": ["A barrier below about 1 eV may be no barrier at all, since r²SCAN's Fermi level stops near its own conduction edge, which lies up to 0.8 eV below HSE06's.", "There is no Hubbard U, and no spin unless the metal is a magnet, so electrons that pass to the oxide's cations are poorly described."], "work_of_adhesion_J_per_m2": 0.52, "work_to_part_J_per_m2": 0.52, "work_to_part_before_sides_relax_J_per_m2": 0.83, "work_to_part_by_PET_MAD_J_per_m2": 0.41, "given_back_as_sides_relax_J_per_m2": {"film": 0.16, "ceramic": 0.15}, "contact_angle_degrees": 96, "metal_surface_energy_J_per_m2": 0.58, "ceramic_surface_energy_mean_of_both_faces_J_per_m2": 1.17, "first_layer_above_highest_ceramic_atom_angstrom": 2.33, "first_layer_to_nearest_ceramic_atom": {"Zn–O": {"least_angstrom": 2.1, "mean_angstrom": 2.85, "film_atoms": 13, "film_atoms_near_the_least": 5, "near_means_within_angstrom": 0.35}, "Zn–Nb": {"least_angstrom": 3.35, "mean_angstrom": 3.58, "film_atoms": 13, "film_atoms_near_the_least": 11, "near_means_within_angstrom": 0.35}}, "in_the_top_angstrom_of_a_cell_of_the_bare_face": "4 O and 2 Nb", "area_angstrom2": 81.0, "film_principal_strains": [0.0696, -0.0178], "angle_as_laid_between_film_shortest_in_plane_bond_and_face_shortest_repeat_degrees": 9.2, "k_mesh": [4, 3, 1], "electron_barrier_with_HSE06_edges_eV": 0.35, "ceramic_HSE06_gap_on_its_mesh_eV": 4.18, "barrier_range_over_the_middle_atoms_eV": 0.14, "barrier_definition": "The bulk's HSE06 conduction edge, lined up on the electrostatic potential at the slab's middle atoms, less the slab's r²SCAN+rVV10 Fermi level. The range is the span of those atoms' line-ups. That span is between single sites of a thin, relaxed slab, and isn't the mean's error. In 173 test designs the innermost atoms alone moved the mean by at most about 0.25 eV.", "bulk_HSE06_and_r2SCAN_edges_seconds_on_16_CPUs": 34, "crystals": ["Nb₂O₅ is indexed in C2/c, with a = 12.775 Å, b = 4.868 Å, c = 5.549 Å, β = 105.1°, as DFT relaxed it. It started from the Crystallography Open Database's entry 1528678, which PET-MAD relaxed first."], "structure_relaxed_by_PET_MAD": {"cell_angstrom": [[4.868, 5.549, 0.0], [-9.736, 5.549, 0.0], [0.0, 0.0, 32.107]], "elements": ["O", "O", "O", "O", "O", "O", "Nb", "Nb", "Nb", "Nb", "Nb", "Nb", "O", "O", "O", "O", "O", "O", "O", "O", "O", "O", "O", "O", "O", "O", "O", "O", "O", "O", "Nb", "Nb", "Nb", "Nb", "Nb", "Nb", "O", "O", "O", "O", "O", "O", "O", "O", "O", "O", "O", "O", "Nb", "Nb", "Nb", "Nb", "Nb", "Nb", "O", "O", "O", "O", "O", "O", "O", "O", "O", "O", "O", "O", "O", "O", "O", "O", "O", "O", "Nb", "Nb", "Nb", "Nb", "Nb", "Nb", "O", "O", "O", "O", "O", "O", "Zn", "Zn", "Zn", "Zn", "Zn", "Zn", "Zn", "Zn", "Zn", "Zn", "Zn", "Zn", "Zn", "Zn", "Zn", "Zn", "Zn", "Zn", "Zn", "Zn", "Zn", "Zn", "Zn", "Zn", "Zn", "Zn", "Zn", "Zn", "Zn", "Zn", "Zn", "Zn", "Zn", "Zn", "Zn", "Zn", "Zn", "Zn", "Zn", "Zn", "Zn", "Zn", "Zn", "Zn", "Zn", "Zn", "Zn", "Zn", "Zn", "Zn", "Zn", "Zn"], "positions_angstrom": [[-5.029, 3.456, 5.5], [-5.029, 9.005, 5.5], [-0.161, 3.456, 5.5], [-4.705, 6.231, 5.501], [0.163, 0.683, 5.501], [0.163, 6.231, 5.501], [-3.788, 10.16, 6.29], [1.08, 4.612, 6.29], [-3.788, 4.612, 6.29], [-1.082, 7.386, 6.291], [-5.95, 7.386, 6.291], [-1.082, 1.837, 6.291], [-2.546, 8.746, 6.31], [2.322, 3.198, 6.31], [-2.546, 3.198, 6.31], [-2.32, 5.971, 6.31], [-7.188, 5.971, 6.31], [2.548, 5.971, 6.31], [-0.503, 7.501, 8.089], [-5.371, 7.501, 8.089], [-0.503, 1.952, 8.089], [-4.365, 10.275, 8.088], [0.503, 4.726, 8.088], [-4.365, 4.726, 8.088], [-2.711, 6.636, 9.42], [-7.579, 6.636, 9.42], [2.157, 6.636, 9.42], [-2.157, 9.411, 9.42], [2.711, 3.862, 9.42], [-2.157, 3.862, 9.42], [-1.182, 7.946, 9.815], [-6.05, 7.946, 9.815], [-1.182, 2.398, 9.815], [-8.554, 5.172, 9.814], [1.182, 5.172, 9.814], [-3.686, 5.172, 9.814], [-0.35, 6.066, 10.628], [-5.218, 6.066, 10.628], [-0.35, 0.518, 10.628], [-4.518, 8.84, 10.628], [0.35, 3.292, 10.628], [-4.518, 3.292, 10.628], [-2.091, 7.778, 11.748], [-6.956, 7.778, 11.753], [-2.09, 2.232, 11.751], [-7.648, 5.008, 11.753], [2.087, 5.007, 11.752], [-2.78, 5.006, 11.75], [-1.23, 5.881, 12.488], [-6.101, 5.886, 12.502], [3.639, 5.883, 12.492], [-3.641, 8.656, 12.488], [1.228, 3.108, 12.493], [-3.64, 3.111, 12.494], [-5.147, 4.43, 12.95], [-5.149, 9.974, 12.954], [-0.282, 4.425, 12.955], [-4.596, 7.204, 12.955], [0.281, 1.649, 12.947], [0.279, 7.204, 12.955], [-2.935, 9.096, 14.298], [1.914, 3.534, 14.306], [-2.955, 3.573, 14.314], [-1.932, 6.339, 14.292], [-6.793, 6.3, 14.34], [2.953, 6.352, 14.298], [-4.676, 10.759, 15.992], [0.159, 5.217, 15.983], [-4.697, 5.226, 16.079], [-0.191, 8.013, 16.017], [-5.043, 7.968, 15.975], [-0.15, 2.422, 16.099], [-3.573, 9.209, 16.01], [1.317, 3.68, 16.035], [-3.53, 3.696, 16.047], [-1.303, 6.47, 16.009], [-6.204, 6.437, 16.066], [-1.335, 0.88, 16.035], [-2.675, 7.571, 16.92], [-7.439, 7.675, 16.973], [-2.646, 2.097, 16.919], [-7.106, 4.779, 16.96], [2.619, 4.886, 16.838], [-2.204, 4.844, 16.934], [-3.619, 11.444, 19.778], [-4.843, 9.02, 19.646], [-0.578, 12.03, 19.74], [-5.049, 13.694, 19.667], [-6.197, 11.183, 19.634], [-2.413, 13.734, 19.003], [-7.692, 13.148, 18.975], [-8.781, 10.536, 19.566], [-9.092, 15.315, 19.633], [-10.26, 12.821, 19.651], [-6.502, 15.844, 18.975], [-11.504, 15.338, 18.867], [-12.802, 12.633, 18.864], [-3.319, 12.986, 21.908], [-4.477, 10.315, 22.026], [-0.635, 13.371, 22.036], [-4.857, 15.112, 22.024], [-5.953, 12.572, 22.023], [-7.119, 9.876, 21.763], [-7.371, 14.681, 21.433], [-8.542, 12.1, 21.82], [-8.905, 16.767, 21.943], [-10.041, 14.218, 22.036], [-11.209, 11.709, 21.954], [-1.844, 10.788, 21.828], [-12.534, 13.858, 21.17], [-3.216, 11.41, 24.236], [-4.339, 8.849, 24.236], [-0.594, 11.837, 24.236], [-4.714, 13.544, 24.236], [-5.837, 10.983, 24.236], [-2.092, 13.971, 24.236], [-7.335, 13.117, 24.236], [-8.458, 10.556, 24.236], [-8.833, 15.251, 24.236], [-9.956, 12.69, 24.236], [-6.212, 15.678, 24.236], [-11.454, 14.824, 24.236], [-12.578, 12.264, 24.236], [-3.341, 12.975, 26.607], [-4.464, 10.414, 26.607], [-0.719, 13.402, 26.607], [-4.838, 15.109, 26.607], [-5.962, 12.548, 26.607], [-7.085, 9.987, 26.607], [-7.46, 14.682, 26.607], [-8.583, 12.121, 26.607], [-8.958, 16.816, 26.607], [-10.081, 14.255, 26.607], [-11.204, 11.694, 26.607], [-1.843, 10.841, 26.607], [-12.702, 13.828, 26.607]]}, "structure_relaxed_by_DFT": {"cell_angstrom": [[4.868, 5.549, 0.0], [-9.736, 5.549, 0.0], [0.0, 0.0, 32.107]], "elements": ["O", "O", "O", "O", "O", "O", "Nb", "Nb", "Nb", "Nb", "Nb", "Nb", "O", "O", "O", "O", "O", "O", "O", "O", "O", "O", "O", "O", "O", "O", "O", "O", "O", "O", "Nb", "Nb", "Nb", "Nb", "Nb", "Nb", "O", "O", "O", "O", "O", "O", "O", "O", "O", "O", "O", "O", "Nb", "Nb", "Nb", "Nb", "Nb", "Nb", "O", "O", "O", "O", "O", "O", "O", "O", "O", "O", "O", "O", "O", "O", "O", "O", "O", "O", "Nb", "Nb", "Nb", "Nb", "Nb", "Nb", "O", "O", "O", "O", "O", "O", "Zn", "Zn", "Zn", "Zn", "Zn", "Zn", "Zn", "Zn", "Zn", "Zn", "Zn", "Zn", "Zn", "Zn", "Zn", "Zn", "Zn", "Zn", "Zn", "Zn", "Zn", "Zn", "Zn", "Zn", "Zn", "Zn", "Zn", "Zn", "Zn", "Zn", "Zn", "Zn", "Zn", "Zn", "Zn", "Zn", "Zn", "Zn", "Zn", "Zn", "Zn", "Zn", "Zn", "Zn", "Zn", "Zn", "Zn", "Zn", "Zn", "Zn", "Zn", "Zn"], "positions_angstrom": [[-5.029, 3.456, 5.5], [-5.029, 9.005, 5.5], [-0.161, 3.456, 5.5], [-4.705, 6.231, 5.501], [0.163, 0.683, 5.501], [0.163, 6.231, 5.501], [-3.788, 10.16, 6.29], [1.08, 4.612, 6.29], [-3.788, 4.612, 6.29], [-1.082, 7.386, 6.291], [-5.95, 7.386, 6.291], [-1.082, 1.837, 6.291], [-2.546, 8.746, 6.31], [2.322, 3.198, 6.31], [-2.546, 3.198, 6.31], [-2.32, 5.971, 6.31], [-7.188, 5.971, 6.31], [2.548, 5.971, 6.31], [-0.503, 7.501, 8.089], [-5.371, 7.501, 8.089], [-0.503, 1.952, 8.089], [-4.365, 10.275, 8.088], [0.503, 4.726, 8.088], [-4.365, 4.726, 8.088], [-2.711, 6.636, 9.42], [-7.579, 6.636, 9.42], [2.157, 6.636, 9.42], [-2.157, 9.411, 9.42], [2.711, 3.862, 9.42], [-2.157, 3.862, 9.42], [-1.182, 7.946, 9.815], [-6.05, 7.946, 9.815], [-1.182, 2.398, 9.815], [-8.554, 5.172, 9.814], [1.182, 5.172, 9.814], [-3.686, 5.172, 9.814], [-0.35, 6.066, 10.628], [-5.218, 6.066, 10.628], [-0.35, 0.518, 10.628], [-4.518, 8.84, 10.628], [0.35, 3.292, 10.628], [-4.518, 3.292, 10.628], [-2.084, 7.786, 11.72], [-6.953, 7.783, 11.723], [-2.083, 2.242, 11.723], [-7.643, 5.018, 11.728], [2.094, 5.015, 11.722], [-2.773, 5.015, 11.722], [-1.236, 5.916, 12.512], [-6.109, 5.928, 12.541], [3.63, 5.918, 12.513], [-3.617, 8.697, 12.516], [1.246, 3.142, 12.517], [-3.622, 3.15, 12.521], [-5.12, 4.459, 12.934], [-5.122, 10.006, 12.937], [-0.253, 4.451, 12.936], [-4.609, 7.235, 12.934], [0.277, 1.673, 12.932], [0.273, 7.229, 12.935], [-2.898, 9.059, 14.285], [1.968, 3.518, 14.277], [-2.912, 3.556, 14.29], [-1.909, 6.314, 14.286], [-6.767, 6.274, 14.355], [2.965, 6.336, 14.291], [-4.61, 10.738, 15.957], [0.237, 5.186, 15.972], [-4.627, 5.195, 16.082], [-0.103, 7.971, 16.0], [-4.968, 7.916, 15.982], [-0.066, 2.382, 16.054], [-3.531, 9.198, 16.026], [1.366, 3.674, 16.032], [-3.474, 3.699, 16.055], [-1.244, 6.468, 16.017], [-6.163, 6.419, 16.105], [-1.278, 0.874, 16.039], [-2.599, 7.521, 16.877], [-7.369, 7.662, 16.949], [-2.561, 2.071, 16.888], [-7.03, 4.729, 16.917], [2.712, 4.848, 16.792], [-2.103, 4.796, 16.876], [-3.411, 11.516, 19.529], [-4.488, 8.988, 19.498], [-0.636, 11.964, 19.552], [-4.903, 13.663, 19.448], [-6.021, 11.068, 19.478], [-2.236, 13.948, 19.026], [-7.508, 13.164, 18.986], [-8.642, 10.593, 19.415], [-8.977, 15.324, 19.504], [-10.125, 12.813, 19.443], [-6.402, 15.791, 18.944], [-11.519, 15.111, 18.912], [-12.69, 12.552, 18.946], [-3.436, 13.066, 21.707], [-4.576, 10.464, 21.76], [-0.808, 13.464, 21.745], [-4.958, 15.186, 21.733], [-6.07, 12.626, 21.75], [-7.204, 10.036, 21.717], [-7.53, 14.739, 21.656], [-8.688, 12.184, 21.672], [-9.044, 16.846, 21.746], [-10.196, 14.294, 21.739], [-11.324, 11.74, 21.677], [-1.95, 10.869, 21.7], [-12.804, 13.85, 21.69], [-3.323, 11.477, 23.998], [-4.446, 8.916, 23.998], [-0.702, 11.904, 23.998], [-4.821, 13.611, 23.998], [-5.944, 11.05, 23.998], [-2.2, 14.038, 23.998], [-7.442, 13.184, 23.998], [-8.566, 10.623, 23.998], [-8.94, 15.318, 23.998], [-10.064, 12.758, 23.998], [-6.319, 15.745, 23.998], [-11.561, 14.892, 23.998], [-12.685, 12.331, 23.998], [-3.448, 13.042, 26.368], [-4.571, 10.481, 26.368], [-0.826, 13.469, 26.368], [-4.946, 15.176, 26.368], [-6.069, 12.615, 26.368], [-7.192, 10.054, 26.368], [-7.567, 14.749, 26.368], [-8.69, 12.188, 26.368], [-9.065, 16.883, 26.368], [-10.188, 14.322, 26.368], [-11.312, 11.762, 26.368], [-1.95, 10.908, 26.368], [-12.81, 13.896, 26.368]]}, "run_times": ["search of a film's placings with PET-MAD (136 atoms): 166 s on 16 vCPUs (AMD EPYC).", "r²SCAN+rVV10 relaxation of a slab, 5 runs (52 to 136 atoms): 74 to 1,507 s each on 16 vCPUs (AMD EPYC, Intel Xeon).", "r²SCAN+rVV10 levels of a slab (136 atoms): 102 s on 16 vCPUs (AMD EPYC)."]}